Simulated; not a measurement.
{"formula": "InAl3P4", "space_group": "P-43m", "property": "point defect", "of": {"defect": "C on P's site"}, "method": {"name": "r²SCAN supercell at one k-point, searched from several starting structures in PBEsol, corrected for its size, and set against HSE06's band edges, with the energies of the states that are stable or nearly so from a larger supercell of 96 atoms", "program": "VASP 6.6.1, with our DFT code for the band edges and the permittivity, and pydefect 0.10.1 for the correction", "known_error": "Twenty-four acceptors' levels were 0.26 eV from measured ones on average, and mostly too deep; formation energies were 0.5 eV off for Schottky and Frenkel pairs, nearly all in halides, and a like calculation of neutral oxygen vacancies was 0.8 eV off; those tests had no larger supercell, with which 21 acceptors' error fell from 0.22 to 0.16 eV."}, "notes": ["The remaining notes are on the crystal's structure and ground state.", "The gap in r²SCAN is typically 20 to 30% too narrow, by our tests."], "caution": "Some of these results are doubtful; see the notes after them.", "values": {"host_band_gap_eV": 2.41, "stable_charges": [0, -1], "transition_levels": [{"charges": "0/-1", "above_valence_band_eV": 0.14, "below_conduction_band_eV": 2.27, "kind": "shallow acceptor"}], "formation_energy_with_fermi_level_at_valence_band_top_eV": {"0": 2.67, "-1": 2.81}, "formation_energy_with_fermi_level_in_mid_gap_eV": 1.6, "growth_for_these_energies": {"favours_the_defect": "most", "chemical_potentials_from_elements_at_0_K_eV": {"C": 0.0, "P": -0.76}, "in_equilibrium_with": ["the phases into which the crystal would decompose, in its place", "elemental C", "elemental In", "solid AlP from the Materials Project"]}}, "structure": {"cell": {"a": 5.58}, "sites": [["In", "1a", 0, 0, 0], ["Al", "3c", 0, 0.5, 0.5], ["P", "4e", 0.261, 0.261, 0.261]], "relaxed_in": "r²SCAN", "starting_structure": "an ordered model of a disordered alloy, made by putting other elements into a structure from the Materials Project or the Crystallography Open Database and relaxing it with the learned potential PET-OMat"}, "ground_state": {"method": "r²SCAN", "program": "our DFT code", "energy_above_hull_meV_per_atom": 12, "magnetic_order": "none"}, "notes_on_the_results": {"notes": ["Charges from +3 to −1 were calculated, in a supercell of 48 atoms whose images lie 9.7 Å apart. There, at one mean-value k-point, away from Γ, VASP relaxed 21 defect structures with PBEsol, and then, with r²SCAN, the best at each charge that the defect held. A relaxation stops, often at its first step in the second functional, once it is predicted to gain under 4 meV more in the first or 8 meV in the second, and that gain is counted. One that runs out of steps may have up to 50 meV left. The size correction (after Kumagai and Oba) uses a static permittivity of 10.2.", "Aligned by the mean electrostatic potential, HSE06's valence-band top lies 0.30 eV below r²SCAN's, and its conduction-band bottom 0.05 eV above r²SCAN's, whose gap is 2.06 eV with the supercell's settings. Unless it is said below, a deep level stays put while those edges move, so its depth changes by that edge's shift.", "With r²SCAN, VASP also relaxed the states that are stable or nearly so in a larger supercell, of 96 atoms whose images lie 13.7 Å apart, and corrected them likewise. That changed their energies by −0.03 eV at −1. The results include those changes, while the structures and any other state's energy are the first cell's. Counting from the valence-band top, the first cell alone gave (0/−1) shallow, about 0.14 eV from the valence-band top by a hydrogen-like model.", "The level (0/−1) is shallow: no deeper state of its hole was found by a search that began in PBEsol, and a hydrogen-like model with a calculated band mass of 1.1 free-electron masses binds it by roughly 0.14 eV.", "At a charge of −1, it has 3 Al at 2.01 Å and 1 In at 2.23 Å, where P had 3 Al at 2.38 Å and 1 In at 2.52 Å.", "These energies put the crystal 12 meV per atom above its competing phases of other formulas, which is within the functional's error, so it is taken as level with them, which narrows the chemical potentials' range or fixes them.", "With the Fermi level at the valence-band top, the formation energy is 3.94 eV at a charge of +3, 3.88 eV at +2 and 3.71 eV at +1. By these runs those charges are never stable, and in a larger cell the defect may not keep them.", "Only the nearest neighbours are listed, so longer bonds may be left out. HSE06 often makes so wide a gap too narrow, by a few tenths of an eV or, in the widest, by over 2 eV, so levels may lie further from one edge or both than is given, and one just inside the true gap may be missed. The edges' error also passes into the formation energies of charged states, and of those with a shallow or localised carrier."]}, "run_times": {"this_property": ["Our DFT code, r²SCAN single point (8 atoms, 54 k-points): 6 s on 4 vCPUs (AMD EPYC).", "Our DFT code, HSE06 single point (8 atoms, 54 k-points): 10 s on 16 vCPUs (AMD EPYC).", "Our DFT code, r²SCAN single point with band energies (8 atoms, 108 k-points, bands at 4 k-points): 5 s on 4 vCPUs (AMD EPYC).", "Our DFT code, r²SCAN DFPT Γ-point phonons, permittivity and Born charges with their ground state (8 atoms, 5×5×5 k-mesh, 5×5×5 k-mesh for the density and further k-points of its own for the field's response): 13 s on 16 vCPUs (AMD EPYC).", "pydefect, finite-size charge corrections, 24 runs: 2 to 3 s each on 4 vCPUs, summing to 53 s.", "Its runs, timed or not, include those on the perfect crystal, and any on an element, but not those behind its hull of competing phases."]}}